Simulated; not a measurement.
{"formula": "Sr4CaO5", "space_group": "I4/m", "property": "point defect", "of": {"defect": "O vacancy", "site": ["O", "2b", 0, 0, 0.5]}, "method": {"name": "HSE06 supercell at one k-point, with the atoms held where r²SCAN left them after a search in PBEsol, and corrected for its size", "program": "VASP 6.6.1, with our DFT code for the band gap and the permittivities, and pydefect 0.10.1 for the correction", "known_error": "Seven anion vacancies' levels were 0.5 eV from measured ones on average."}, "notes": ["The remaining notes are on the crystal's structure and ground state.", "The gap in r²SCAN is typically 20 to 30% too narrow, by our tests."], "caution": "Some of these results are doubtful; see the notes after them.", "values": {"host_band_gap_eV": 4.89, "stable_charges": [2, 1, 0], "further_charges_may_be_stable": true, "transition_levels": [{"charges": "+2/+1", "above_valence_band_eV": 2.42, "below_conduction_band_eV": 2.47}, {"charges": "+1/0", "above_valence_band_eV": 3.9, "below_conduction_band_eV": 0.99}]}, "structure": {"cell": {"a": 8.044, "c": 5.101}, "sites": [["Sr", "8h", 0.2021, 0.3995, 0], ["Ca", "2a", 0, 0, 0], ["O", "2b", 0, 0, 0.5], ["O", "8h", 0.0952, 0.7102, 0]], "relaxed_in": "r²SCAN", "starting_structure": "a calculated one from the Alexandria database"}, "ground_state": {"method": "r²SCAN", "program": "our DFT code", "energy_above_hull_meV_per_atom": 20, "magnetic_order": "none"}, "notes_on_the_results": {"notes": ["Charges from +2 to 0 were calculated, in a supercell of 50 atoms whose images lie 9.5 Å apart. There, at one mean-value k-point, away from Γ, VASP relaxed six defect structures with PBEsol, and then, with r²SCAN, the best at each charge that the defect held. A relaxation stops, often at its first step in the second functional, once it is predicted to gain under 4 meV more in the first or 8 meV in the second, and that gain is counted. One that runs out of steps may have up to 50 meV left. The size correction (after Kumagai and Oba) uses a static permittivity of 18 to 23 by axis. Of two sites it is on the one that is lowest at a charge of +2, by 0.12 eV in PBEsol. Its other charges were started only there, and on another site its levels may differ.", "VASP then ran HSE06 on three of the defect's structures and on the perfect cell, with the atoms held. Those are the states that were stable in r²SCAN or might become so, and the hybrid hasn't tested any other charge. The valence-band top is the perfect cell's highest level, moved by r²SCAN's step from its k-point to the true top, and the gap of 4.9 eV is HSE06's by our DFT code.", "As the Fermi level rises through the gap, the defect's charge goes from +2 to +1, then 0. (+2/+1) lies 2.42 eV above the valence-band top and 2.47 eV below the conduction-band bottom. (+1/0) lies 3.90 eV above the valence-band top and 0.99 eV below the conduction-band bottom. No negative state was found to be stable in the gap.", "Counting from the valence-band top, the study from r²SCAN's energies, in the same gap, has (+2/+1) at 2.43 eV; (+1/0) at 4.01 eV.", "At a charge of +2, its 4 nearest Sr (at first 2.53 Å away) move about 0.15 Å outwards, and its 2 nearest Ca (at first 2.55 Å away) move about 0.3 Å outwards. At a charge of +1, with one unpaired electron and 69% of the atoms' spin on four Sr and two Ca, its 4 nearest Sr (at first 2.53 Å away) move about 0.1 Å outwards, and its 2 nearest Ca (at first 2.55 Å away) move about 0.2 Å outwards. At a charge of 0, its 4 nearest Sr (at first 2.53 Å away) move about 0.05 Å outwards, and its 2 nearest Ca (at first 2.55 Å away) move about 0.1 Å outwards.", "No run was made at a negative charge, since the search stops where PBEsol shows no level of the defect's own for more electrons, so such a state isn't ruled out.", "HSE06 often makes so wide a gap too narrow, by a few tenths of an eV or, in the widest, by over 2 eV, so levels may lie further from one edge or both than is given, and one just inside the true gap may be missed."]}, "run_times": {"this_property": ["Our DFT code, r²SCAN single point (10 atoms, 48 k-points): 6 s on 4 vCPUs (AMD EPYC).", "Our DFT code, HSE06 single point with band energies (10 atoms, 45 k-points, bands at 2 k-points): 27 s on 16 vCPUs (AMD EPYC).", "Our DFT code, r²SCAN single point with band energies (10 atoms, 6×6×6 k-mesh, bands at 4 k-points): 10 s on 4 vCPUs (AMD EPYC).", "Our DFT code, r²SCAN DFPT Γ-point phonons, permittivity and Born charges with their ground state (10 atoms, 48 k-points, further k-points of its own for the field's response): 15 s on 16 vCPUs (AMD EPYC).", "pydefect, finite-size charge corrections, 8 runs: 2 s each on 4 vCPUs, summing to 16 s.", "Its runs, timed or not, include those on the perfect crystal, and the semilocal search for the defect's structures."]}}